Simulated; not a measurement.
{"series": "H₂S splitting across the bonds of amorphous GeSe₂", "what_changes": "the bond", "about": "These values are gathered from the members' own records, and the series may have further members that aren't given here. A pair of members is compared in the methods that have both. The methods disagree on it if two put it in opposite orders, each by more than any stated margin, and it's otherwise too close to tell if one is within that margin. Signs are counted likewise. A percentage is null where the mean size is within the margin. Agreement between methods doesn't show that they're right.", "quantities": [{"quantity": "the lowest top over the free gas, in eV", "methods_and_checks": ["Plane-wave PAW DFT in VASP 6.6.1, at Γ, in periodic amorphous cells with no surface, which a learned potential quenched or annealed and DFT relaxed. The learned potential PET-MAD searched the bonds, and r²SCAN+rVV10 repeated a few. The other methods are single points at its structures. A molecule H–Y splits across a bond M–X, to give M–Y and X–H. It reacts, with no second one to help it, and energies have no zero-point term. A top is a path's highest saddle, and its barrier counts from the lowest minimum found before it, inside the film. A lowest value is among the few bonds that DFT repeated, and a typical one is a mean over about three near the potential's median. Energies over the free gas include the strain of making room in a cell of fixed volume, which a surface would spare, and which can outweigh the bonds' own energies in a dense film or for a large molecule. At a metal, Y usually ends among several cations, of which M is only one and needn't be the nearest, so a film's different bonds can give much the same products. In a silicate X may have no second Si, so that the reaction there cuts no bridge between two Si. These reactions missed our thin check against measurements: the lowest energies of reaction were about 1.1 eV (530%) too low, the measured ones lay between our lowest and typical ones, and one of three orders was wrong. In small molecules all four functionals put such tops about 0.2 eV (15%) under CCSD(T)'s, so their agreement doesn't bound the error. A typical value is also unsure by about 0.2 eV (11 to 27%), from the choice of bonds. In films with a metal, a harder search moved values by up to 0.4 eV (about half their size), and a large molecule's typical ones by far more."], "members": [{"member": "Ge–Se", "note": "M and X stay bonded.", "r²SCAN+rVV10": 0.4, "r²SCAN": 0.7, "rev-vdW-DF2": 0.45, "PBE0-D3(BJ)": 0.34}, {"member": "Se–Se", "note": "The path's stretches weren't all joined by saddles' own descents, so it may have a further hump.", "r²SCAN+rVV10": 0.72, "r²SCAN": 1.01, "rev-vdW-DF2": 0.6, "PBE0-D3(BJ)": 0.73}], "agreement": {"margin": 0.1, "all methods": {"on_each_member's_sign": {"agree": 2, "disagree": 0}, "on_each_pair's_order": {"agree": 1, "disagree": 0}}, "r²SCAN against r²SCAN+rVV10": {"on_each_member's_sign": {"agree": 2, "disagree": 0}, "on_each_pair's_order": {"agree": 1, "disagree": 0}, "mean_difference": 0.295, "mean_absolute_difference_as_percent_of_the_mean_size": 52.7, "mean_absolute_difference_in_changes_between_members_as_percent_of_their_mean_size": 3.1}, "rev-vdW-DF2 against r²SCAN+rVV10": {"on_each_member's_sign": {"agree": 2, "disagree": 0}, "on_each_pair's_order": {"agree": 1, "disagree": 0}, "mean_difference": -0.035, "mean_absolute_difference_as_percent_of_the_mean_size": 15.2, "mean_absolute_difference_in_changes_between_members_as_percent_of_their_mean_size": 53.1}, "PBE0-D3(BJ) against r²SCAN+rVV10": {"on_each_member's_sign": {"agree": 2, "disagree": 0}, "on_each_pair's_order": {"agree": 1, "disagree": 0}, "mean_difference": -0.025, "mean_absolute_difference_as_percent_of_the_mean_size": 6.2, "mean_absolute_difference_in_changes_between_members_as_percent_of_their_mean_size": 21.9}}}, {"quantity": "the barrier at the bond with the lowest top, in eV", "methods_and_checks": ["Plane-wave PAW DFT in VASP 6.6.1, at Γ, in periodic amorphous cells with no surface, which a learned potential quenched or annealed and DFT relaxed. The learned potential PET-MAD searched the bonds, and r²SCAN+rVV10 repeated a few. The other methods are single points at its structures. A molecule H–Y splits across a bond M–X, to give M–Y and X–H. It reacts, with no second one to help it, and energies have no zero-point term. A top is a path's highest saddle, and its barrier counts from the lowest minimum found before it, inside the film. A lowest value is among the few bonds that DFT repeated, and a typical one is a mean over about three near the potential's median. Energies over the free gas include the strain of making room in a cell of fixed volume, which a surface would spare, and which can outweigh the bonds' own energies in a dense film or for a large molecule. At a metal, Y usually ends among several cations, of which M is only one and needn't be the nearest, so a film's different bonds can give much the same products. In a silicate X may have no second Si, so that the reaction there cuts no bridge between two Si. These reactions missed our thin check against measurements: the lowest energies of reaction were about 1.1 eV (530%) too low, the measured ones lay between our lowest and typical ones, and one of three orders was wrong. In small molecules all four functionals put such tops about 0.2 eV (15%) under CCSD(T)'s, so their agreement doesn't bound the error. A typical value is also unsure by about 0.2 eV (11 to 27%), from the choice of bonds. In films with a metal, a harder search moved values by up to 0.4 eV (about half their size), and a large molecule's typical ones by far more."], "members": [{"member": "Ge–Se", "note": "M and X stay bonded.", "r²SCAN+rVV10": 0.52, "r²SCAN": 0.5, "rev-vdW-DF2": 0.57, "PBE0-D3(BJ)": 0.64}, {"member": "Se–Se", "note": "The path's stretches weren't all joined by saddles' own descents, so it may have a further hump.", "r²SCAN+rVV10": 1.2, "r²SCAN": 1.19, "rev-vdW-DF2": 1.09, "PBE0-D3(BJ)": 1.31}], "agreement": {"margin": 0.1, "all methods": {"on_each_member's_sign": {"agree": 2, "disagree": 0}, "on_each_pair's_order": {"agree": 1, "disagree": 0}}, "r²SCAN against r²SCAN+rVV10": {"on_each_member's_sign": {"agree": 2, "disagree": 0}, "on_each_pair's_order": {"agree": 1, "disagree": 0}, "mean_difference": -0.015, "mean_absolute_difference_as_percent_of_the_mean_size": 1.7, "mean_absolute_difference_in_changes_between_members_as_percent_of_their_mean_size": 1.5}, "rev-vdW-DF2 against r²SCAN+rVV10": {"on_each_member's_sign": {"agree": 2, "disagree": 0}, "on_each_pair's_order": {"agree": 1, "disagree": 0}, "mean_difference": -0.03, "mean_absolute_difference_as_percent_of_the_mean_size": 9.3, "mean_absolute_difference_in_changes_between_members_as_percent_of_their_mean_size": 23.5}, "PBE0-D3(BJ) against r²SCAN+rVV10": {"on_each_member's_sign": {"agree": 2, "disagree": 0}, "on_each_pair's_order": {"agree": 1, "disagree": 0}, "mean_difference": 0.115, "mean_absolute_difference_as_percent_of_the_mean_size": 13.4, "mean_absolute_difference_in_changes_between_members_as_percent_of_their_mean_size": 1.5}}}, {"quantity": "the lowest energy of reaction, in eV", "methods_and_checks": ["Plane-wave PAW DFT in VASP 6.6.1, at Γ, in periodic amorphous cells with no surface, which a learned potential quenched or annealed and DFT relaxed. The learned potential PET-MAD searched the bonds, and r²SCAN+rVV10 repeated a few. The other methods are single points at its structures. A molecule H–Y splits across a bond M–X, to give M–Y and X–H. It reacts, with no second one to help it, and energies have no zero-point term. A top is a path's highest saddle, and its barrier counts from the lowest minimum found before it, inside the film. A lowest value is among the few bonds that DFT repeated, and a typical one is a mean over about three near the potential's median. Energies over the free gas include the strain of making room in a cell of fixed volume, which a surface would spare, and which can outweigh the bonds' own energies in a dense film or for a large molecule. At a metal, Y usually ends among several cations, of which M is only one and needn't be the nearest, so a film's different bonds can give much the same products. In a silicate X may have no second Si, so that the reaction there cuts no bridge between two Si. These reactions missed our thin check against measurements: the lowest energies of reaction were about 1.1 eV (530%) too low, the measured ones lay between our lowest and typical ones, and one of three orders was wrong. In small molecules all four functionals put such tops about 0.2 eV (15%) under CCSD(T)'s, so their agreement doesn't bound the error. A typical value is also unsure by about 0.2 eV (11 to 27%), from the choice of bonds. In films with a metal, a harder search moved values by up to 0.4 eV (about half their size), and a large molecule's typical ones by far more."], "members": [{"member": "Ge–Se", "r²SCAN+rVV10": -0.19, "r²SCAN": 0.11, "rev-vdW-DF2": -0.13, "PBE0-D3(BJ)": -0.27}, {"member": "Se–Se", "r²SCAN+rVV10": -0.08, "r²SCAN": 0.22, "rev-vdW-DF2": -0.04, "PBE0-D3(BJ)": -0.2}], "agreement": {"margin": 0.1, "all methods": {"on_each_member's_sign": {"agree": 0, "disagree": 2}, "on_each_pair's_order": {"agree": 0, "disagree": 0, "too_close_to_tell": 1}}, "r²SCAN against r²SCAN+rVV10": {"on_each_member's_sign": {"agree": 0, "disagree": 1, "too_close_to_tell": 1}, "on_each_pair's_order": {"agree": 1, "disagree": 0}, "mean_difference": 0.3, "mean_absolute_difference_as_percent_of_the_mean_size": 222.2, "mean_absolute_difference_in_changes_between_members_as_percent_of_their_mean_size": 0.0}, "rev-vdW-DF2 against r²SCAN+rVV10": {"on_each_member's_sign": {"agree": 1, "disagree": 0, "too_close_to_tell": 1}, "on_each_pair's_order": {"agree": 0, "disagree": 0, "too_close_to_tell": 1}, "mean_difference": 0.05, "mean_absolute_difference_as_percent_of_the_mean_size": 37.0, "mean_absolute_difference_in_changes_between_members_as_percent_of_their_mean_size": 18.2}, "PBE0-D3(BJ) against r²SCAN+rVV10": {"on_each_member's_sign": {"agree": 1, "disagree": 0, "too_close_to_tell": 1}, "on_each_pair's_order": {"agree": 0, "disagree": 0, "too_close_to_tell": 1}, "mean_difference": -0.1, "mean_absolute_difference_as_percent_of_the_mean_size": 74.1, "mean_absolute_difference_in_changes_between_members_as_percent_of_their_mean_size": 36.4}}}, {"quantity": "a typical top over the free gas, in eV", "methods_and_checks": ["Plane-wave PAW DFT in VASP 6.6.1, at Γ, in periodic amorphous cells with no surface, which a learned potential quenched or annealed and DFT relaxed. The learned potential PET-MAD searched the bonds, and r²SCAN+rVV10 repeated a few. The other methods are single points at its structures. A molecule H–Y splits across a bond M–X, to give M–Y and X–H. It reacts, with no second one to help it, and energies have no zero-point term. A top is a path's highest saddle, and its barrier counts from the lowest minimum found before it, inside the film. A lowest value is among the few bonds that DFT repeated, and a typical one is a mean over about three near the potential's median. Energies over the free gas include the strain of making room in a cell of fixed volume, which a surface would spare, and which can outweigh the bonds' own energies in a dense film or for a large molecule. At a metal, Y usually ends among several cations, of which M is only one and needn't be the nearest, so a film's different bonds can give much the same products. In a silicate X may have no second Si, so that the reaction there cuts no bridge between two Si. These reactions missed our thin check against measurements: the lowest energies of reaction were about 1.1 eV (530%) too low, the measured ones lay between our lowest and typical ones, and one of three orders was wrong. In small molecules all four functionals put such tops about 0.2 eV (15%) under CCSD(T)'s, so their agreement doesn't bound the error. A typical value is also unsure by about 0.2 eV (11 to 27%), from the choice of bonds. In films with a metal, a harder search moved values by up to 0.4 eV (about half their size), and a large molecule's typical ones by far more."], "members": [{"member": "Ge–Se", "note": "It's over 3 bonds. A doubt at one of them: With the gas taken from the path's start, the film relaxes to a form 0.53 eV over its first, so energies over the bare film may be too high by as much, and the barrier off by as much.", "r²SCAN+rVV10": 1.19, "r²SCAN": 1.53, "rev-vdW-DF2": 1.03, "PBE0-D3(BJ)": 1.14}, {"member": "Se–Se", "note": "It's over 3 bonds. The potential found a path of this reaction's own at only 14 of 30 random bonds. A doubt at one of them: The path's stretches weren't all joined by saddles' own descents, so it may have a further hump. The path's own end is only 0.18 eV under its top, so the way on to the products' lowest form may pass higher. A doubt at one of them: The path's stretches weren't all joined by saddles' own descents, so it may have a further hump.", "r²SCAN+rVV10": 1.44, "r²SCAN": 1.78, "rev-vdW-DF2": 1.07, "PBE0-D3(BJ)": 1.51}], "agreement": {"margin": 0.1, "all methods": {"on_each_member's_sign": {"agree": 2, "disagree": 0}, "on_each_pair's_order": {"agree": 0, "disagree": 0, "too_close_to_tell": 1}}, "r²SCAN against r²SCAN+rVV10": {"on_each_member's_sign": {"agree": 2, "disagree": 0}, "on_each_pair's_order": {"agree": 1, "disagree": 0}, "mean_difference": 0.34, "mean_absolute_difference_as_percent_of_the_mean_size": 25.9, "mean_absolute_difference_in_changes_between_members_as_percent_of_their_mean_size": 0.0}, "rev-vdW-DF2 against r²SCAN+rVV10": {"on_each_member's_sign": {"agree": 2, "disagree": 0}, "on_each_pair's_order": {"agree": 0, "disagree": 0, "too_close_to_tell": 1}, "mean_difference": -0.265, "mean_absolute_difference_as_percent_of_the_mean_size": 20.2, "mean_absolute_difference_in_changes_between_members_as_percent_of_their_mean_size": 84.0}, "PBE0-D3(BJ) against r²SCAN+rVV10": {"on_each_member's_sign": {"agree": 2, "disagree": 0}, "on_each_pair's_order": {"agree": 1, "disagree": 0}, "mean_difference": 0.01, "mean_absolute_difference_as_percent_of_the_mean_size": 4.6, "mean_absolute_difference_in_changes_between_members_as_percent_of_their_mean_size": 48.0}}}, {"quantity": "a typical barrier, in eV", "methods_and_checks": ["Plane-wave PAW DFT in VASP 6.6.1, at Γ, in periodic amorphous cells with no surface, which a learned potential quenched or annealed and DFT relaxed. The learned potential PET-MAD searched the bonds, and r²SCAN+rVV10 repeated a few. The other methods are single points at its structures. A molecule H–Y splits across a bond M–X, to give M–Y and X–H. It reacts, with no second one to help it, and energies have no zero-point term. A top is a path's highest saddle, and its barrier counts from the lowest minimum found before it, inside the film. A lowest value is among the few bonds that DFT repeated, and a typical one is a mean over about three near the potential's median. Energies over the free gas include the strain of making room in a cell of fixed volume, which a surface would spare, and which can outweigh the bonds' own energies in a dense film or for a large molecule. At a metal, Y usually ends among several cations, of which M is only one and needn't be the nearest, so a film's different bonds can give much the same products. In a silicate X may have no second Si, so that the reaction there cuts no bridge between two Si. These reactions missed our thin check against measurements: the lowest energies of reaction were about 1.1 eV (530%) too low, the measured ones lay between our lowest and typical ones, and one of three orders was wrong. In small molecules all four functionals put such tops about 0.2 eV (15%) under CCSD(T)'s, so their agreement doesn't bound the error. A typical value is also unsure by about 0.2 eV (11 to 27%), from the choice of bonds. In films with a metal, a harder search moved values by up to 0.4 eV (about half their size), and a large molecule's typical ones by far more."], "members": [{"member": "Ge–Se", "note": "It's over 3 bonds. A doubt at one of them: With the gas taken from the path's start, the film relaxes to a form 0.53 eV over its first, so energies over the bare film may be too high by as much, and the barrier off by as much.", "r²SCAN+rVV10": 0.67, "r²SCAN": 0.68, "rev-vdW-DF2": 0.61, "PBE0-D3(BJ)": 0.79}, {"member": "Se–Se", "note": "It's over 3 bonds. The potential found a path of this reaction's own at only 14 of 30 random bonds. A doubt at one of them: The path's stretches weren't all joined by saddles' own descents, so it may have a further hump. The path's own end is only 0.18 eV under its top, so the way on to the products' lowest form may pass higher. A doubt at one of them: The path's stretches weren't all joined by saddles' own descents, so it may have a further hump.", "r²SCAN+rVV10": 1.75, "r²SCAN": 1.77, "rev-vdW-DF2": 1.39, "PBE0-D3(BJ)": 1.9}], "agreement": {"margin": 0.1, "all methods": {"on_each_member's_sign": {"agree": 2, "disagree": 0}, "on_each_pair's_order": {"agree": 1, "disagree": 0}}, "r²SCAN against r²SCAN+rVV10": {"on_each_member's_sign": {"agree": 2, "disagree": 0}, "on_each_pair's_order": {"agree": 1, "disagree": 0}, "mean_difference": 0.015, "mean_absolute_difference_as_percent_of_the_mean_size": 1.2, "mean_absolute_difference_in_changes_between_members_as_percent_of_their_mean_size": 0.9}, "rev-vdW-DF2 against r²SCAN+rVV10": {"on_each_member's_sign": {"agree": 2, "disagree": 0}, "on_each_pair's_order": {"agree": 1, "disagree": 0}, "mean_difference": -0.21, "mean_absolute_difference_as_percent_of_the_mean_size": 17.4, "mean_absolute_difference_in_changes_between_members_as_percent_of_their_mean_size": 27.8}, "PBE0-D3(BJ) against r²SCAN+rVV10": {"on_each_member's_sign": {"agree": 2, "disagree": 0}, "on_each_pair's_order": {"agree": 1, "disagree": 0}, "mean_difference": 0.135, "mean_absolute_difference_as_percent_of_the_mean_size": 11.2, "mean_absolute_difference_in_changes_between_members_as_percent_of_their_mean_size": 2.8}}}, {"quantity": "a typical energy of reaction, in eV", "methods_and_checks": ["Plane-wave PAW DFT in VASP 6.6.1, at Γ, in periodic amorphous cells with no surface, which a learned potential quenched or annealed and DFT relaxed. The learned potential PET-MAD searched the bonds, and r²SCAN+rVV10 repeated a few. The other methods are single points at its structures. A molecule H–Y splits across a bond M–X, to give M–Y and X–H. It reacts, with no second one to help it, and energies have no zero-point term. A top is a path's highest saddle, and its barrier counts from the lowest minimum found before it, inside the film. A lowest value is among the few bonds that DFT repeated, and a typical one is a mean over about three near the potential's median. Energies over the free gas include the strain of making room in a cell of fixed volume, which a surface would spare, and which can outweigh the bonds' own energies in a dense film or for a large molecule. At a metal, Y usually ends among several cations, of which M is only one and needn't be the nearest, so a film's different bonds can give much the same products. In a silicate X may have no second Si, so that the reaction there cuts no bridge between two Si. These reactions missed our thin check against measurements: the lowest energies of reaction were about 1.1 eV (530%) too low, the measured ones lay between our lowest and typical ones, and one of three orders was wrong. In small molecules all four functionals put such tops about 0.2 eV (15%) under CCSD(T)'s, so their agreement doesn't bound the error. A typical value is also unsure by about 0.2 eV (11 to 27%), from the choice of bonds. In films with a metal, a harder search moved values by up to 0.4 eV (about half their size), and a large molecule's typical ones by far more."], "members": [{"member": "Ge–Se", "note": "It's over 3 bonds. A doubt at one of them: With the gas taken from the path's start, the film relaxes to a form 0.53 eV over its first, so energies over the bare film may be too high by as much, and the barrier off by as much.", "r²SCAN+rVV10": 0.49, "r²SCAN": 0.82, "rev-vdW-DF2": 0.43, "PBE0-D3(BJ)": 0.36}, {"member": "Se–Se", "note": "It's over 3 bonds. The potential found a path of this reaction's own at only 14 of 30 random bonds.", "r²SCAN+rVV10": 0.21, "r²SCAN": 0.54, "rev-vdW-DF2": 0.18, "PBE0-D3(BJ)": 0.11}], "agreement": {"margin": 0.1, "all methods": {"on_each_member's_sign": {"agree": 2, "disagree": 0}, "on_each_pair's_order": {"agree": 1, "disagree": 0}}, "r²SCAN against r²SCAN+rVV10": {"on_each_member's_sign": {"agree": 2, "disagree": 0}, "on_each_pair's_order": {"agree": 1, "disagree": 0}, "mean_difference": 0.33, "mean_absolute_difference_as_percent_of_the_mean_size": 94.3, "mean_absolute_difference_in_changes_between_members_as_percent_of_their_mean_size": 0.0}, "rev-vdW-DF2 against r²SCAN+rVV10": {"on_each_member's_sign": {"agree": 2, "disagree": 0}, "on_each_pair's_order": {"agree": 1, "disagree": 0}, "mean_difference": -0.045, "mean_absolute_difference_as_percent_of_the_mean_size": 12.9, "mean_absolute_difference_in_changes_between_members_as_percent_of_their_mean_size": 10.7}, "PBE0-D3(BJ) against r²SCAN+rVV10": {"on_each_member's_sign": {"agree": 2, "disagree": 0}, "on_each_pair's_order": {"agree": 1, "disagree": 0}, "mean_difference": -0.115, "mean_absolute_difference_as_percent_of_the_mean_size": 32.9, "mean_absolute_difference_in_changes_between_members_as_percent_of_their_mean_size": 10.7}}}]}